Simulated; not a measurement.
{"formula": "Eu2NbVO6", "space_group": "P2_1/c", "property": "band gap", "method": {"name": "HSE06, without phonons or spin–orbit coupling", "program": "our DFT code", "known_error": "In our tests on three rock-salt chalcogenides of divalent europium, HSE06's gap was 1 to 1.5 eV narrower than the measured one, and we have no test on its other compounds."}, "notes": ["With divalent europium this gap depends on the code: VASP's is usually about 0.3 eV narrower than our DFT code's.", "HSE06 can hold up moments and open a false gap in a compound that is really a metal, as many with one d electron or a mixed valence are.", "HSE06 with spin–orbit coupling isn't set up here for magnets.", "The remaining notes are on the crystal's structure and ground state.", "r²SCAN can make the volume of a compound of divalent Eu 5% too small.", "r²SCAN puts europium's filled 4f states too high, so the real gap may be much wider than r²SCAN's.", "r²SCAN+U can choose the wrong magnetic order, or give one to a crystal that really has none."], "caution": "The crystal's structure or ground state is in some doubt; see the notes after the results.", "values": {"band_gap_eV": 0.6, "gap_type": "direct", "valence_top_at": "Γ", "conduction_bottom_at": "Γ", "least_direct_gap_eV": 0.6, "band_gap_with_spin_orbit_eV": null, "sizes_of_the_largest_moments_within_atomic_spheres_μB": {"Eu": 6.66, "V": 1.62}}, "structure": {"cell": {"a": 5.559, "b": 5.65, "c": 9.636, "beta": 125.02}, "sites": [["Eu", "4e", 0.263, 0.0445, 0.7527], ["Nb", "2a", 0, 0, 0], ["V", "2d", 0.5, 0, 0.5], ["O", "4e", 0.1713, 0.0176, 0.2468], ["O", "4e", 0.2501, 0.7177, 0.0412], ["O", "4e", 0.323, 0.2094, 0.039]], "relaxed_in": "r²SCAN+U (U = 1 eV on V)", "starting_structure": "a guess, made by putting other elements into another crystal's structure, and relaxing or resizing it with learned potentials"}, "ground_state": {"method": "r²SCAN+U", "program": "our DFT code", "energy_above_hull_meV_per_atom": 0, "band_gap_eV": 0.11, "magnetic_order": "antiferromagnetic"}, "notes_on_the_results": {"notes": ["The remaining notes are on the crystal's structure and ground state.", "The lowest calculated mixture of competing phases rests on the fitted energy of V, with which that metal's compounds are usually off by 0.1 eV for each of its atoms, and seldom by over 0.3. Alloys and other metal-rich compounds of V are left out in r²SCAN+U, and one of them might lower the mixture."]}, "run_times": {"this_property": ["Our DFT code, HSE06 single point with band energies, 3 runs (20 atoms, 36 k-points, spin-polarised): from 2.3 min to 2.7 min (both of those: bands at 7 k-points) on 16 vCPUs (Intel Xeon), summing to 7.3 min.", "Our DFT code, PBEsol+U single point, 2 runs (20 atoms, 12 k-points, spin-polarised): 14 to 24 s each on 4 vCPUs (Intel Xeon).", "Our DFT code, PBEsol+U search for the lowest filling of the orbitals (20 atoms, 12 k-points, spin-polarised, light settings): 2.7 min on 4 vCPUs (Intel Xeon).", "Together these used 2.2 vCPU-hours."]}}